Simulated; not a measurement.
{"formula": "CuHgH2F6", "space_group": "P2_1/c", "property": "effective masses", "method": {"name": "r²SCAN without spin–orbit coupling or phonons, as the bare bands' conductivity masses, averaged over each edge's carriers at 300 K", "program": "The DFT code and BoltzTraP2 26.3.1"}, "notes": ["A carrier's mass is the harmonic mean over directions.", "The distance to the next band is the least at one k-point, among the states within 0.1 eV of the edge.", "The moments are held in their order, which a real crystal may have lost at 300 K. Another order, even of nearly the same energy, can halve or double a heavy mass.", "Values are capped at 50 mₑ. A heavier mass is only rough, and the interpolation's noise can make it far too light.", "Coordinates of k are in the reciprocal axes of the conventional cell.", "The remaining notes are on the crystal's structure and ground state.", "r²SCAN can choose the wrong magnetic order, or give one to a crystal that really has none."], "caution": "Some of these results are doubtful; see the notes after them.", "values": {"electron_mass_mₑ": 10, "electron_masses_by_direction_mₑ": {"at 5° from the normal to the ab plane": 3.9, "at 5° from a": 37, "along b": "over 50"}, "electron_density_of_states_mass_mₑ": 13, "effective_density_of_conduction_states_at_300_K_per_cm3": 1.2e+21, "conduction_bottom_at": "near k = (0.31, 0.21, −0.35)", "distance_to_the_next_conduction_band_of_its_spin_eV": 0.48, "hole_mass_mₑ": "over 50", "hole_masses_by_direction_mₑ": {"at 21° from [101]": 44, "along b": "over 50", "at 9° from [10−1]": "over 50"}, "hole_density_of_states_mass_mₑ": 21, "effective_density_of_valence_states_at_300_K_per_cm3": 2.4e+21, "valence_top_at": "zone-boundary point k = (0.5, 0.5, −0.5)", "distance_to_the_next_valence_band_of_its_spin_eV": 0.65}, "structure": {"cell": {"a": 5.393, "b": 6.032, "c": 8.782, "beta": 121.93}, "sites": [["Cu", "2a", 0, 0, 0], ["Hg", "2d", 0.5, 0, 0.5], ["H", "4e", 0.0995, 0.1484, 0.7497], ["F", "4e", 0.0152, 0.659, 0.8893], ["F", "4e", 0.2289, 0.1431, 0.919], ["F", "4e", 0.3479, 0.559, 0.7256]], "relaxed_in": "r²SCAN", "starting_structure": "a calculated one from the Alexandria database"}, "ground_state": {"method": "r²SCAN", "program": "dft", "energy_above_hull_meV_per_atom": 41, "magnetic_order": "antiferromagnetic", "kind_of_order_is_decided_in_this_method": false}, "notes_on_the_results": {"notes": ["Electrons, whose edge lies at a point near k = (0.31, 0.21, −0.35): 3.90 mₑ at 5° from the normal to the ab plane, 36.8 at 5° from a and 67 along b, with a harmonic mean of 10.0. Their density-of-states mass, with all bands and valleys, is 13.3 mₑ. At the edge's own wavevector, the next band of its spin lies 1.23 eV higher. Among the states within 0.1 eV of the edge, that vertical distance falls to about 0.48 eV.", "Holes, whose edge lies at the zone-boundary point k = (0.5, 0.5, −0.5): 43.7 mₑ at 21° from [101], 51 along b and 69 at 9° from [10−1], with a harmonic mean of 53. Their density-of-states mass, with all bands and valleys, is 20.7 mₑ. At the edge's own wavevector, the next band of its spin lies 0.65 eV lower. Among the states within 0.1 eV of the edge, that vertical distance is no smaller.", "HSE06 puts the conduction bottom at Γ, so the electrons' masses may differ from these.", "The gap of these bands, 1.55 eV, is well under HSE06's, 4.18, but HSE06 can overstate the gaps of such compounds, so either may be the nearer.", "The remaining notes are on the crystal's structure and ground state.", "The magnetic order is undecided, since the lowest states are too close to rank with confidence.", "The gap depends on the order: in r²SCAN and on the same k-points, another state, with a net moment of 1.0 μB per formula unit, has a gap that is 0.14 eV narrower.", "Without a U, the gap in r²SCAN of a compound with moments on an open d shell can be several times too narrow."], "on_the_method": {"known_error": "We have no test on magnets or on bands as narrow as its electrons' and holes', whose masses depend strongly on the functional, and whose real carriers often hop as small polarons."}}, "run_times": {"this_property": ["r²SCAN single point with band energies, 6 runs (20 atoms, 160 k-points, spin-polarised): from 30 s (bands at 1 k-point) to 85 s (bands at 320 k-points) on 16 vCPUs (Intel Xeon), summing to 5.1 min.", "BoltzTraP2, band interpolation and Boltzmann transport (20 atoms, 4 bands, 388 irreducible k-points): 4 s on 4 vCPUs (AMD EPYC).", "Together these used 82 vCPU-minutes."]}}